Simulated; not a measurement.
{"formula": "CoGa2GeO6", "space_group": "C2/c", "property": "effective masses", "method": {"name": "r²SCAN+U without spin–orbit coupling or phonons, as the bare bands' conductivity masses, averaged over each edge's carriers at 300 K", "program": "The DFT code and BoltzTraP2 26.3.1"}, "notes": ["A carrier's mass is the harmonic mean over directions.", "The distance to the next band is the least at one k-point, among the states within 0.1 eV of the edge.", "The moments are held in their order, which a real crystal may have lost at 300 K. Another order, even of nearly the same energy, can halve or double a heavy mass.", "Values are capped at 50 mₑ. A heavier mass is only rough, and the interpolation's noise can make it far too light.", "These masses can depend strongly on the U, and with the same U two codes differed by a quarter in one of our tests. Real carriers in such a crystal may hop as small polarons, which are left out.", "The remaining notes are on the crystal's structure and ground state.", "In our tests on oxides, the gap in r²SCAN with a U missed measured ones by 0.5 eV on average, and was about as often too wide as too narrow.", "r²SCAN+U can choose the wrong magnetic order, or give one to a crystal that really has none."], "caution": "Some of these results are doubtful; see the notes after them.", "values": {"electron_mass_mₑ": 0.3, "electron_masses_by_direction_mₑ": {"at 23° from [10−1]": 0.28, "at 9° from [101]": 0.3, "along b": 0.31}, "electron_density_of_states_mass_mₑ": 0.29, "effective_density_of_conduction_states_at_300_K_per_cm3": 4e+18, "distance_to_the_next_conduction_band_of_its_spin_eV": 1.44, "hole_mass_mₑ": 24, "hole_masses_by_direction_mₑ": {"along c": 9.0, "along b": "over 50", "normal to the bc plane": "over 50"}, "hole_density_of_states_mass_mₑ": 13, "effective_density_of_valence_states_at_300_K_per_cm3": 1.2e+21, "distance_to_the_next_valence_band_of_its_spin_eV": 0.04}, "structure": {"cell": {"a": 9.339, "b": 8.837, "c": 5.157, "beta": 97.81}, "sites": [["Co", "4e", 0, 0.0871, 0.25], ["Ga", "8f", 0.1865, 0.4028, 0.2951], ["Ge", "4e", 0, 0.7348, 0.25], ["O", "8f", 0.1044, 0.2555, 0.0805], ["O", "8f", 0.1147, 0.1035, 0.6321], ["O", "8f", 0.129, 0.4136, 0.63]], "relaxed_in": "r²SCAN+U (U = 2.3 eV on Co)", "starting_structure": "a calculated one from the Alexandria database"}, "ground_state": {"method": "r²SCAN+U", "program": "dft", "energy_above_hull_meV_per_atom": 35, "magnetic_order": "antiferromagnetic"}, "notes_on_the_results": {"notes": ["Holes: 9.00 mₑ along c, 67 along b and 810 normal to the bc plane, with a harmonic mean of 23.6. Their density-of-states mass, with all bands and valleys, is 12.9 mₑ. At the edge's own wavevector, the next band of its spin lies 0.41 eV lower. Among the states within 0.1 eV of the edge, that vertical distance falls to about 0.04 eV.", "The magnetic cell is twice as large as the crystal's primitive cell. That folds the bands, so the next band can be the same one, brought from another wavevector."], "on_the_method": {"known_error": "We have no test on magnets or on bands as narrow as its holes', whose masses depend strongly on the functional and the U, and whose real carriers often hop as small polarons."}}, "run_times": {"this_property": ["r²SCAN+U single point with band energies, 6 runs (40 atoms, 96 k-points, spin-polarised): from 50 s (bands at 51 k-points) to 3.9 min (bands at 320 k-points) on 16 vCPUs (AMD EPYC), summing to 12 min.", "BoltzTraP2, band interpolation and Boltzmann transport (40 atoms, 10 bands, 299 irreducible k-points): 16 s on 4 vCPUs (AMD EPYC).", "Together these used 3.2 vCPU-hours."]}}